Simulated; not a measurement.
{"formula": "K3MoO(SH)S3", "space_group": "Pmn2_1", "property": "relaxed structure and formation energy", "method": {"name": "r²SCAN+rVV10", "program": "dft", "known_error": "On compounds with a large volume per atom in our tests, it missed measured formation enthalpies by 0.06 eV per atom and volumes by 1.7% on average. Its competing phases and elements may have used one too. Put on one zero, their energies agreed within 0.13 meV per atom in nine of ten, but about one magnetic run in fifty ended in another state."}, "notes": ["A learned potential took the relaxation's first steps, and DFT finished it. No distortion of lower symmetry was looked for, except any that an order of spins or orbitals brings, so the crystal may be unstable against one.", "The hull is built from a list of measured and predicted phases of these elements, in the same method. Most of those were relaxed by a learned potential and then loosely by DFT, which in a few left the potential's cell as it was.", "In our tests the cohesive energies of 22 transition metals missed by 0.4 eV per atom on average, and a compound carries its elements' errors in proportion.", "A label such as K1 counts that element's sites, in the structure's order.", "Our list of phases has no other structure of this formula, so none was compared.", "The gap in r²SCAN+rVV10 is typically 20 to 30% too narrow, by our tests."], "structure": {"cell": {"a": 9.506, "b": 6.329, "c": 8.021}, "sites": [["K", "2a", 0, 0.0014, 0], ["K", "4b", 0.229, 0.6087, 0.2578], ["Mo", "2a", 0, 0.9964, 0.5101], ["O", "2a", 0, 0.8694, 0.3184], ["H", "2a", 0, 0.593, 0.8258], ["S", "2a", 0, 0.3423, 0.4796], ["S", "2a", 0, 0.4985, 0.9764], ["S", "4b", 0.1883, 0.8993, 0.6515]], "relaxed_in": "r²SCAN+rVV10", "before_relaxation": {"source": "a calculated one from the Materials Project", "space_group": "Pmn2_1", "cell": {"a": 9.742, "b": 6.509, "c": 8.284}, "sites": [["K", "2a", 0, 0.0011, 0], ["K", "4b", 0.2283, 0.6055, 0.2583], ["Mo", "2a", 0, 0.9994, 0.5082], ["O", "2a", 0, 0.8713, 0.3192], ["H", "2a", 0, 0.5911, 0.8322], ["S", "2a", 0, 0.3388, 0.4768], ["S", "2a", 0, 0.4973, 0.9782], ["S", "4b", 0.1856, 0.9064, 0.6471]]}}, "values": {"formation_energy_eV_per_atom": -1.279, "energy_above_hull_meV_per_atom": 0, "cohesive_energy_eV_per_atom": 3.91, "band_gap_eV": 2.11, "gap_is_direct": true, "least_direct_gap_eV": 2.11, "density_g_per_cm3": 2.47, "volume_Å3_per_atom": 24.13, "magnetic_order": "none", "dimensions_of_bonding": 3, "is_polar": true, "nearest_neighbours_Å": {"H–S": 1.35, "Mo–O": 1.73, "Mo–S": 2.2, "K–O": 2.69}, "neighbours": {"K1": "1 O at 2.69 Å and 6 S at 3.15 to 3.38 Å", "K2": "1 O at 2.77 Å and 7 S at 3.19 to 3.67 Å", "Mo": "1 O at 1.73 Å and 3 S (1 at 2.20 and 2 at 2.21 Å) [MoOS₃ tetrahedron]", "O": "1 Mo at 1.73 Å and 3 K (1 at 2.69 and 2 at 2.77 Å)", "H": "1 S at 1.35 Å, facing 2 S at 2.99 Å (S–H···S 135°)", "S1": "1 Mo at 2.20 Å and 4 K (2 at 3.28 and 2 at 3.42 Å)", "S2": "1 H at 1.35 Å and 6 K (1 at 3.15, 3 at 3.19 and 2 at 3.21 Å)", "S3": "1 Mo at 2.21 Å and 5 K at 3.26 to 3.67 Å"}, "shortest_distances_of_other_pairs_Å": {"K–Mo": 3.85, "K–K": 3.9}, "lowest_mixture_of_other_formulas": [{"formula": "K2MoS4", "space_group": "Pnma", "share_of_atoms": 0.35, "formation_energy_eV_per_atom": -1.107, "structure_is_from": "the Materials Project"}, {"formula": "K2MoO2S2", "space_group": "C2/c", "share_of_atoms": 0.35, "formation_energy_eV_per_atom": -1.715, "structure_is_from": "the Materials Project"}, {"formula": "KSH", "space_group": "P2_1/m", "share_of_atoms": 0.3, "formation_energy_eV_per_atom": -0.92, "structure_is_from": "the Materials Project"}], "energy_above_that_mixture_meV_per_atom": -16}, "notes_on_the_results": {"notes": ["The formation energy is relative to bcc K, bcc Mo, O₂ molecules, H₂ molecules and orthorhombic S₈.", "The relaxed crystal is itself among the listed phases, one from the Materials Project, and the Materials Project or the COD lists a sample in its space group.", "No moments survive from a start with parallel spins.", "The band gap is direct, at the zone-boundary point k = (0, 0.5, 0). Here k is in the reciprocal axes of the conventional cell."]}, "run_times": {"relaxation_and_ground_state": ["r²SCAN+rVV10 single point (20 atoms, 24 k-points, spin-polarised): 35 s on 4 vCPUs (AMD EPYC).", "r²SCAN+rVV10 single point (20 atoms, 72 k-points): 13 s on 16 vCPUs (AMD EPYC).", "r²SCAN+rVV10 relaxation (20 atoms, 24 k-points, 6 steps): 16 s on 16 vCPUs (AMD EPYC).", "r²SCAN+rVV10 single point with band energies, 2 runs (20 atoms, 24 k-points): 11 s (bands at 22 k-points) and 20 s (bands at 59 k-points) on 16 vCPUs (AMD EPYC).", "Together these used 18 vCPU-minutes."]}}